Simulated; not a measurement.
{"formula": "KOH·H2O", "space_group": "P2_1/c", "property": "orbital make-up of the electronic states", "method": {"name": "r²SCAN, with Löwdin's projections of the states", "program": "our DFT code", "known_error": "In our tests on 61 crystals, our DFT code and VASP agreed within 0.05 eV on a centre and 1 point on a share nine times in ten, but another choice of orbitals often changes a share by 10 to 60% of itself, and typically moves a centre by 0.1 eV, or by 0.3 for an early metal's d and 0.7 for a metal's p."}, "notes": ["Our DFT code projects the states on free atoms' orbitals, made orthogonal by Löwdin's method, and our own script averages over energy, so counts and shares are approximate.", "A shell's centre is the mean energy of the middle 80% of its filled states, over all its element's atoms, and its marks are the means around their 10% and 90% points. Its count includes its share of the bonds, so a formally empty shell has one too.", "What a shell has below the lowest energy that is counted, as in the 2s bands of N, O and F, is left out, so its count can be short.", "Energies are from the valence-band top, and states are counted down to −12 eV, or −17 for K 3p. A shell may have gaps between its marks, so its centre is a mean and needn't be a level. Weight in a distant band can pull a mark far out, and the centre too.", "The shares of the highest filled and the lowest empty state are means over any states that are degenerate with them. Those within 0.3 eV can differ, since a flatter band nearby can outweigh that state.", "The remaining notes are on the crystal's structure and ground state.", "The gap in r²SCAN is typically 20 to 30% too narrow, by our tests."], "caution": "Some of these results are doubtful; see the notes after them.", "values": {"filled_shells": {"K 3p": {"electrons_per_atom": 6.0, "centre_eV": -11.48, "lower_mark_eV": -11.6, "upper_mark_eV": -11.4}, "O 2p": {"electrons_per_atom": 5.1, "centre_eV": -2.2, "lower_mark_eV": -6.4, "upper_mark_eV": -0.2}, "H 1s": {"electrons_per_atom": 0.4, "centre_eV": -5.78, "lower_mark_eV": -7.0, "upper_mark_eV": -3.2}}, "shares_within_0.3_eV_of_the_valence_band_top_percent": {"O 2p": 97, "the rest": 2}, "shares_within_0.3_eV_of_the_conduction_band_bottom_percent": {"H 1s": 10, "O 2p": 2, "the rest": 88}, "shares_of_the_highest_filled_state_percent": {"O 2p": 98, "the rest": 2}, "shares_of_the_lowest_empty_state_percent": {"H 1s": 9, "O 2p": 1, "the rest": 90}}, "structure": {"cell": {"a": 5.817, "b": 5.734, "c": 7.827, "beta": 109.53}, "sites": [["K", "4e", 0.2031, 0.2448, 0.4248], ["O", "4e", 0.1552, 0.7438, 0.4142], ["O", "4e", 0.4448, 0.6368, 0.7372], ["H", "4e", 0.269, 0.701, 0.5399], ["H", "4e", 0.2685, 0.7089, 0.8462], ["H", "4e", 0.488, 0.0271, 0.2469]], "relaxed_in": "r²SCAN", "starting_structure": "a calculated one from the Materials Project"}, "ground_state": {"method": "r²SCAN", "program": "our DFT code", "energy_above_hull_meV_per_atom": 0, "magnetic_order": "none"}, "notes_on_the_results": {"notes": ["The highest energy at which K 3p holds most of the states is −11.29 eV, and the next band begins 4.05 eV above that.", "The rest of the states lies in shells that aren't named, such as most elements' outer s, or in no orbital, as between the atoms. At the conduction-band bottom it is so large that the named shells are a poor description. Most metals' empty p shells aren't projected on, so their neighbours' counts and shares take in part of that weight."]}, "run_times": {"this_property": ["Our DFT code, r²SCAN single point with density of states (24 atoms, 100 k-points, 800-point k-mesh for the density of states): 20 s on 16 vCPUs (AMD EPYC)."]}}